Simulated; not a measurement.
{"material": "amorphous Hf₀.₆Dy₀.₄O₁.₈ on 4H-SiC", "family": "amorphous insulators on GaN and silicon carbide", "design": {"channel": "4H-SiC", "host": "Hf", "guest": "Dy", "share": 0.4, "nitrogen": 0}, "what": "one cell of amorphous Hf₀.₆Dy₀.₄O₁.₈", "formula": "Dy14Hf21O63", "method": "Quenched from the melt with the learned potential PET-MAD, which also gave the vibrations, and relaxed with its cell in r²SCAN (our DFT code). The gap with vibrations is from one snapshot, so its difference from the gap at rest is noisy. A gap is at Γ. It passes over one filled level for every 20 anions, and up to as many empty ones that are spread over fewer than ten atoms. The optical permittivity is from r²SCAN in VASP.", "check_against_measurements": {"summary": "Barriers for holes were compared with 18 photoemission values from three groups, mostly of simple oxides on GaN. A change of insulator within one group's values was 0.63 eV off, against 1.03 eV for predicting no change, but among the metal oxides alone it was hardly better than predicting no change. Barriers for electrons failed the same check (1.6 eV off, no better than no change), and oxynitrides, the interface's own dipole and the other properties are unchecked.", "properties": {"barrier for holes": {"bar": "missed, with an error in a change of 0.63 eV, where 0.5 was allowed and predicting no change gives 1.03", "least_change_taken_as_resolved": "0.65 eV"}}, "failed": {"barrier for electrons": "an error in a change of 1.63 eV, against a bar of 0.50 and 1.60 for predicting no change"}}, "known_limit": "Against 12 measured cases on GaN and SiC, ten of this method's conduction edges were within about 0.8 eV, as often high as low. MgO's was about 3 eV too low, and that of an oxide of Al and Ti 1.5 eV too high. So a change in the barrier for electrons between insulators was no better than predicting none. Where our DFT code holds a lanthanide's 4f shell in the core, it uses pslibrary's PAW files with an added f projector. That projector was set by agreement with VASP, so a repeat in VASP isn't wholly independent.", "caveats": ["The learned potential treated Dy as Y. DFT has Dy with its 4f shell in the core, so the edges leave out any 4f levels.", "By our own rule, a cell is partly crystallised if its cations' strongest Bragg peak is over half a perfect crystal's. Glassy ones have 0.15 to 0.4 of it, and some lie between.", "The hybrid's gaps of these glasses can miss those of real films by about 2 eV either way. Silica's is 9.9 eV against a measured 8.9 (Afanas'ev and Stesmans, 2000), and MgO's barriers on GaN are 2.3 eV for holes and 0.1 for electrons, against a measured 1.2 and 2.8 (Supardan and colleagues, 2019)."], "quench_ps": 13.8, "partly_crystallised": false, "density_g_cm3": 8.748, "optical_permittivity_zz": 4.043, "gap_ev": {"r2scan": 4.363, "hse06": 5.381, "dielectric_dependent_pbe0": 6.102, "dielectric_dependent_pbe0_with_vibrations": 6.007}, "cations": {"Dy": {"anions_around": 6.786, "median_bond_angstrom": 2.321}, "Hf": {"anions_around": 5.952, "median_bond_angstrom": 2.089}}, "largest_force_left_ev_angstrom": 0.023, "structure_from_learned_potential": {"lattice_angstrom": [[11.064, 0.0, 0.0], [0.0, 11.064, 0.0], [0.0, 0.0, 11.064]], "sites_fractional": [["Dy", 0.2395, 0.9138, 0.4678], ["Dy", 0.5435, 0.0274, 0.4708], ["Dy", 0.9665, 0.4439, 0.4182], ["Hf", 0.8503, 0.9416, 0.3418], ["Hf", 0.3106, 0.4807, 0.868], ["O", 0.9488, 0.045, 0.995], ["O", 0.4413, 0.9187, 0.0715], ["Dy", 0.4771, 0.3104, 0.2366], ["O", 0.5041, 0.3945, 0.0491], ["O", 0.4771, 0.3933, 0.4388], ["O", 0.6217, 0.7305, 0.986], ["O", 0.1124, 0.1991, 0.7523], ["O", 0.0001, 0.4504, 0.0457], ["Dy", 0.8271, 0.4029, 0.9872], ["O", 0.2149, 0.7166, 0.841], ["O", 0.8594, 0.6042, 0.8737], ["O", 0.1123, 0.4936, 0.2806], ["O", 0.1243, 0.529, 0.5248], ["Hf", 0.1195, 0.8669, 0.793], ["O", 0.1821, 0.8002, 0.0665], ["Hf", 0.4491, 0.2407, 0.9364], ["O", 0.4077, 0.6928, 0.1411], ["Dy", 0.0821, 0.1394, 0.2999], ["O", 0.2216, 0.5383, 0.0405], ["Hf", 0.0074, 0.3503, 0.7447], ["O", 0.1159, 0.2067, 0.1144], ["Hf", 0.7776, 0.5486, 0.6961], ["Hf", 0.1976, 0.6294, 0.6521], ["O", 0.3038, 0.3038, 0.5848], ["O", 0.9484, 0.2992, 0.2783], ["O", 0.1339, 0.9775, 0.6553], ["O", 0.9021, 0.9138, 0.5211], ["O", 0.6844, 0.6972, 0.7425], ["O", 0.3516, 0.5483, 0.6942], ["O", 0.8855, 0.1135, 0.3979], ["Hf", 0.7994, 0.1141, 0.9071], ["Hf", 0.9648, 0.7458, 0.5067], ["O", 0.1241, 0.4919, 0.7898], ["O", 0.5633, 0.6504, 0.4699], ["O", 0.4704, 0.1288, 0.3181], ["Hf", 0.6345, 0.4891, 0.4117], ["O", 0.856, 0.7603, 0.3547], ["O", 0.6582, 0.4571, 0.5964], ["O", 0.4067, 0.1675, 0.0961], ["Hf", 0.3557, 0.7782, 0.975], ["Dy", 0.6374, 0.8994, 0.1021], ["Hf", 0.2574, 0.1443, 0.6427], ["Hf", 0.01, 0.884, 0.0673], ["O", 0.8463, 0.102, 0.7414], ["O", 0.6438, 0.7451, 0.2283], ["Dy", 0.2807, 0.44, 0.4265], ["O", 0.9904, 0.6921, 0.1404], ["O", 0.883, 0.5867, 0.56], ["O", 0.8022, 0.5282, 0.333], ["O", 0.7753, 0.226, 0.0766], ["O", 0.9687, 0.3133, 0.5756], ["Hf", 0.8132, 0.6616, 0.203], ["Hf", 0.4766, 0.7081, 0.32], ["O", 0.9526, 0.2567, 0.9017], ["O", 0.5788, 0.1537, 0.6124], ["O", 0.1045, 0.7723, 0.4013], ["O", 0.3223, 0.6263, 0.3643], ["O", 0.2203, 0.9991, 0.2754], ["O", 0.5369, 0.5272, 0.2551], ["Dy", 0.5005, 0.3279, 0.6301], ["Hf", 0.7932, 0.2107, 0.2554], ["Hf", 0.1554, 0.3891, 0.1282], ["O", 0.7127, 0.9472, 0.903], ["O", 0.4322, 0.8496, 0.8252], ["O", 0.7292, 0.5421, 0.0882], ["O", 0.2803, 0.3327, 0.2596], ["O", 0.9726, 0.8153, 0.8947], ["O", 0.1429, 0.1228, 0.4844], ["O", 0.3681, 0.0285, 0.5615], ["O", 0.6717, 0.3141, 0.323], ["O", 0.3768, 0.1397, 0.7945], ["O", 0.5754, 0.8936, 0.6099], ["Hf", 0.7685, 0.7656, 0.8928], ["Dy", 0.54, 0.0159, 0.7618], ["Dy", 0.0522, 0.6186, 0.9521], ["Hf", 0.5447, 0.5743, 0.0741], ["O", 0.9836, 0.9697, 0.2303], ["O", 0.4265, 0.6099, 0.9271], ["O", 0.7082, 0.023, 0.2635], ["O", 0.2475, 0.3157, 0.9501], ["O", 0.2986, 0.7657, 0.5924], ["O", 0.8324, 0.3988, 0.7798], ["Dy", 0.1809, 0.6749, 0.2321], ["Dy", 0.9641, 0.0986, 0.5889], ["O", 0.1609, 0.9867, 0.9241], ["Dy", 0.4884, 0.7301, 0.6646], ["O", 0.6118, 0.1668, 0.8943], ["Hf", 0.103, 0.1585, 0.9434], ["Hf", 0.3788, 0.0245, 0.2076], ["O", 0.8243, 0.8254, 0.0839], ["O", 0.4305, 0.8854, 0.3427], ["O", 0.0463, 0.7425, 0.6706], ["O", 0.4513, 0.379, 0.8176]]}, "structure_after_r2scan": {"lattice_angstrom": [[10.922, -0.43, 0.183], [-0.43, 11.2, -0.127], [0.183, -0.127, 10.932]], "sites_fractional": [["Dy", 0.2557, 0.9338, 0.4621], ["Dy", 0.547, 0.0255, 0.4423], ["Dy", 0.9302, 0.4406, 0.4482], ["Hf", 0.8707, 0.9388, 0.341], ["Hf", 0.3098, 0.4696, 0.8122], ["O", 0.974, 0.0388, 0.9677], ["O", 0.4513, 0.9182, 0.0561], ["Dy", 0.4651, 0.2871, 0.2364], ["O", 0.5502, 0.3829, 0.0502], ["O", 0.4704, 0.364, 0.4459], ["O", 0.561, 0.7392, 0.9919], ["O", 0.0892, 0.1943, 0.7571], ["O", 0.9042, 0.4926, 0.078], ["Dy", 0.7517, 0.3741, 0.9915], ["O", 0.2344, 0.6749, 0.8604], ["O", 0.8676, 0.6658, 0.833], ["O", 0.0498, 0.5272, 0.3002], ["O", 0.11, 0.4818, 0.5323], ["Hf", 0.2098, 0.8326, 0.7578], ["O", 0.2276, 0.8281, 0.0903], ["Hf", 0.4647, 0.2583, 0.9172], ["O", 0.3875, 0.6754, 0.1599], ["Dy", 0.1046, 0.1604, 0.3004], ["O", 0.1582, 0.5345, 0.0731], ["Hf", 0.9811, 0.3441, 0.7612], ["O", 0.0946, 0.2535, 0.1149], ["Hf", 0.7648, 0.5588, 0.7056], ["Hf", 0.2169, 0.6332, 0.5488], ["O", 0.3113, 0.3271, 0.6504], ["O", 0.9366, 0.3085, 0.2899], ["O", 0.1734, 0.9814, 0.6657], ["O", 0.9338, 0.918, 0.5189], ["O", 0.6456, 0.676, 0.7591], ["O", 0.3422, 0.5664, 0.6548], ["O", 0.905, 0.1121, 0.4017], ["Hf", 0.816, 0.1005, 0.9269], ["Hf", 0.9725, 0.751, 0.5085], ["O", 0.111, 0.4643, 0.8103], ["O", 0.5574, 0.6383, 0.477], ["O", 0.4809, 0.0886, 0.2599], ["Hf", 0.6236, 0.4829, 0.4053], ["O", 0.8804, 0.7588, 0.3432], ["O", 0.6793, 0.4437, 0.5775], ["O", 0.3965, 0.1827, 0.0712], ["Hf", 0.3692, 0.7547, 0.9789], ["Dy", 0.6256, 0.8988, 0.1305], ["Hf", 0.2636, 0.1519, 0.6614], ["Hf", 0.0602, 0.9009, 0.0546], ["O", 0.8204, 0.0899, 0.7465], ["O", 0.6284, 0.7228, 0.2278], ["Dy", 0.2704, 0.3792, 0.4646], ["O", 0.0067, 0.721, 0.1201], ["O", 0.8737, 0.6038, 0.564], ["O", 0.784, 0.5304, 0.3186], ["O", 0.7719, 0.1865, 0.0999], ["O", 0.9294, 0.3023, 0.5935], ["Hf", 0.8313, 0.6527, 0.1826], ["Hf", 0.4685, 0.6927, 0.3304], ["O", 0.9332, 0.2671, 0.9248], ["O", 0.6281, 0.1517, 0.5768], ["O", 0.1325, 0.7566, 0.4163], ["O", 0.3053, 0.5954, 0.3885], ["O", 0.2212, 0.0107, 0.2868], ["O", 0.5147, 0.5057, 0.2569], ["Dy", 0.5254, 0.304, 0.6234], ["Hf", 0.7867, 0.1946, 0.2772], ["Hf", 0.04, 0.4198, 0.1552], ["O", 0.7062, 0.9404, 0.9221], ["O", 0.3911, 0.8485, 0.8169], ["O", 0.713, 0.5842, 0.0307], ["O", 0.2673, 0.2914, 0.2913], ["O", 0.0696, 0.8287, 0.888], ["O", 0.1511, 0.1734, 0.5045], ["O", 0.3758, 0.0862, 0.5292], ["O", 0.6647, 0.3035, 0.3227], ["O", 0.4295, 0.1465, 0.7652], ["O", 0.5847, 0.9056, 0.5972], ["Hf", 0.7333, 0.7528, 0.9181], ["Dy", 0.6085, 0.0448, 0.7378], ["Dy", 0.0462, 0.6251, 0.9274], ["Hf", 0.5304, 0.5681, 0.0805], ["O", 0.9883, 0.9847, 0.2132], ["O", 0.4042, 0.5648, 0.9465], ["O", 0.7126, 0.0045, 0.2961], ["O", 0.2729, 0.2977, 0.9005], ["O", 0.3125, 0.7948, 0.594], ["O", 0.8205, 0.4267, 0.8049], ["Dy", 0.1826, 0.6703, 0.2239], ["Dy", 0.9643, 0.1072, 0.5981], ["O", 0.1975, 0.0427, 0.0191], ["Dy", 0.4943, 0.7398, 0.6526], ["O", 0.6447, 0.2026, 0.8928], ["Hf", 0.1175, 0.1825, 0.953], ["Hf", 0.3435, 0.0238, 0.1439], ["O", 0.8055, 0.8112, 0.0829], ["O", 0.4256, 0.8585, 0.3701], ["O", 0.0858, 0.7236, 0.6522], ["O", 0.4867, 0.3986, 0.8014]]}, "run_times": ["r²SCAN and HSE06 on the channel's crystal in our DFT code (8 atoms): 8 s on 16 vCPUs (Intel Xeon).", "melt, quench and vibrations of the glass with PET-MAD, 6 runs (98 atoms): 1,122 to 1,716 s each on 4 vCPUs (AMD EPYC, Intel Xeon).", "r²SCAN relaxation of the glass in our DFT code, 6 runs (98 atoms): 154 to 980 s each on 16 vCPUs (Intel Xeon).", "levels of the glass in our DFT code, once with HSE06 and twice with dielectric-dependent PBE0, 6 runs (98 atoms): 552 to 816 s each on 16 vCPUs (AMD EPYC, Intel Xeon).", "melt and quench of the insulator on the channel with PET-MAD, 10 runs (278 atoms): 768 to 1,799 s each on 16 vCPUs (AMD EPYC, Intel Xeon).", "r²SCAN relaxation of the stack in our DFT code, 10 runs (374 atoms): 291 to 615 s each on 16 vCPUs (AMD EPYC, Intel Xeon)."]}